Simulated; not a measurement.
{"formula": "SrLaAgSe2S", "space_group": "Cmcm", "property": "point defect", "of": {"defect": "Se on S's site"}, "method": {"name": "HSE06 supercell at one k-point, with the atoms held where r²SCAN+rVV10 left them after a search in PBEsol, and corrected for its size", "program": "VASP 6.6.1, with our DFT code for the band gap and the permittivities, and pydefect 0.10.1 for the correction"}, "notes": ["Charges from +2 to −2 were calculated, in a supercell of 60 atoms whose images lie 10.8 Å apart. There, at one mean-value k-point, away from Γ, VASP relaxed 15 defect structures with PBEsol, and then, with r²SCAN+rVV10, the best at each charge that the defect held. A relaxation stops, often at its first step in the second functional, once it is predicted to gain under 4 meV more in the first or 8 meV in the second, and that gain is counted. One that runs out of steps may have up to 50 meV left. The size correction (after Kumagai and Oba) uses a static permittivity of 12.6 to 18.0 by axis.", "VASP then ran HSE06 on one of the defect's structures and on the perfect cell, with the atoms held. Those are the states that were stable in r²SCAN or might become so, and the hybrid hasn't tested any other charge. The valence-band top is the perfect cell's highest level, moved by r²SCAN's step from its k-point to the true top, and the gap of 2.3 eV is HSE06's by our DFT code.", "An electron that might trap itself beside it wasn't sought. Only the nearest neighbours are listed, so longer bonds may be left out.", "The remaining notes are on the crystal's structure and ground state.", "r²SCAN+rVV10 puts Cu's and Ag's filled d levels too high, so such a compound's gap is typically 0.6 to 1.1 eV too narrow, and can close."], "caution": "Some of these results are doubtful; see the notes after them.", "values": {"host_band_gap_eV": 2.31, "stable_charges": [0], "transition_levels": []}, "structure": {"cell": {"a": 4.251, "b": 13.63, "c": 10.77}, "sites": [["Ag", "4c", 0, 0.4772, 0.25], ["Sr", "4c", 0, 0.7426, 0.25], ["La", "4a", 0, 0, 0], ["Se", "8f", 0, 0.352, 0.065], ["S", "4c", 0, 0.0852, 0.25]], "relaxed_in": "r²SCAN+rVV10", "starting_structure": "a calculated one from the Open Quantum Materials Database"}, "ground_state": {"method": "r²SCAN+rVV10", "program": "our DFT code", "energy_above_hull_meV_per_atom": 26, "magnetic_order": "none"}, "notes_on_the_results": {"notes": ["The defect is neutral at every Fermi level, with no level found in the gap. No positive state was found to be stable in the gap. No negative state was found to be stable in the gap.", "Counting from the valence-band top, the study from r²SCAN+rVV10's energies, in the same gap, has no level in the gap.", "At a charge of 0, it has 2 Ag at 2.67 Å, 2 La at 3.00 Å and 2 Sr at 3.07 Å, where S had 2 Ag at 2.59 Å, 2 La at 2.93 Å and 2 Sr at 3.02 Å.", "Much of the conduction-band bottom lies on La, whose 4f levels r²SCAN+rVV10 misplaces, so the defect's levels are less sure than usual."], "on_the_method": {"known_error": "This sort of defect wasn't checked systematically, but donors' levels deeper than 0.1 eV were 0.3 eV from measured ones on average, and anion vacancies' 0.5 eV."}}, "run_times": {"this_property": ["Our DFT code, r²SCAN single point, 2 runs (12 atoms): 12 s (48 k-points) and 20 s (144 k-points) on 4 vCPUs (AMD EPYC).", "Our DFT code, r²SCAN single point with band energies, 2 runs (12 atoms, 48 k-points): 16 s (bands at 16 k-points) and 19 s (bands at 52 k-points) on 4 vCPUs (AMD EPYC).", "Our DFT code, HSE06 single point with band energies (12 atoms, 48 k-points, bands at 2 k-points): 2.5 min on 16 vCPUs (AMD EPYC).", "Our DFT code, r²SCAN single point with band energies (12 atoms, 96 k-points, bands at 4 k-points): 20 s on 4 vCPUs (AMD EPYC).", "Our DFT code, r²SCAN DFPT Γ-point phonons, permittivity and Born charges with their ground state (12 atoms, 81 k-points, further k-points of its own for the field's response): 72 s on 16 vCPUs (AMD EPYC).", "pydefect, finite-size charge corrections, 14 runs: 2 to 3 s each on 4 vCPUs (AMD EPYC), summing to 30 s.", "Its runs, timed or not, include those on the perfect crystal, and the semilocal search for the defect's structures."]}}